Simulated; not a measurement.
{"formula": "Cs2Sn2O3", "space_group": "Pnma", "property": "infrared spectrum", "method": {"name": "r²SCAN+rVV10, from the harmonic vibrations at Γ and the Born charges, with the response to a field in r²SCAN", "program": "dft", "known_error": "In our tests of r²SCAN on 200 measured infrared and Raman lines of 41 crystals, half of the frequencies were within 1.6% and nine in ten within 7%, soft ones worst, but no intensity was compared with a measurement."}, "notes": ["By symmetry, the optical modes are 13Ag + 8B1g + 13B2g + 8B3g, seen in Raman spectra alone; 12B1u + 7B2u + 12B3u, seen in infrared spectra alone; and 8Au, seen in neither.", "Only a few kinds of bond are examined in naming a mode's motion, so it may also stretch others.", "The lines are at their harmonic, transverse frequencies. Stability away from Γ wasn't calculated. Intensities are areas, averaged over directions and for a mole of the formula as it's written. A relative one has the largest as 100, and is null where symmetry forbids the line. Brackets give the direction of the field that is absorbed. Only the main shares of the kinetic energy are given.", "The values leave out spin–orbit coupling.", "The remaining notes are on the crystal's structure and ground state.", "The gap in r²SCAN+rVV10 is typically 20 to 30% too narrow, by our tests."], "caution": "Some of these results are doubtful; see the notes after them.", "structure": {"cell": {"a": 13.623, "b": 6.087, "c": 8.839}, "sites": [["Cs", "4c", 0.0934, 0.25, 0.1662], ["Cs", "4c", 0.3701, 0.25, 0.9693], ["Sn", "4c", 0.1318, 0.25, 0.7221], ["Sn", "4c", 0.303, 0.25, 0.4226], ["O", "4c", 0.1587, 0.25, 0.4944], ["O", "8d", 0.2264, 0.5026, 0.7691]], "relaxed_in": "r²SCAN+rVV10", "starting_structure": "a measured one from the Crystallography Open Database"}, "values": {"infrared_active_lines": 31, "strongest_line_cm-1": 519, "its_intensity_km_per_mol": 1260, "total_intensity_km_per_mol": 3590, "highest_polar_longitudinal_frequency_cm-1": 648, "lines": [{"frequency_cm-1": 13, "symmetry": "B3g", "relative_intensity": null, "raman_active": true, "kinetic_energy": "Cs 47%, Sn 44%"}, {"frequency_cm-1": 23, "symmetry": "Ag", "relative_intensity": null, "raman_active": true, "kinetic_energy": "Sn 48%, Cs 42%"}, {"frequency_cm-1": 35, "symmetry": "Ag", "relative_intensity": null, "raman_active": true, "kinetic_energy": "Cs 50%, Sn 41%"}, {"frequency_cm-1": 41, "symmetry": "B2g", "relative_intensity": null, "raman_active": true, "kinetic_energy": "Cs 49%, Sn 42%"}, {"frequency_cm-1": 43, "symmetry": "Au", "relative_intensity": null, "raman_active": false, "kinetic_energy": "Cs 97%"}, {"frequency_cm-1": 44, "symmetry": "B1g", "relative_intensity": null, "raman_active": true, "kinetic_energy": "Cs 96%"}, {"frequency_cm-1": 45, "symmetry": "B1u (∥ c)", "relative_intensity": 0, "raman_active": false, "kinetic_energy": "Cs 61%, Sn 31%"}, {"frequency_cm-1": 49, "symmetry": "Ag", "relative_intensity": null, "raman_active": true, "kinetic_energy": "Cs 92%"}, {"frequency_cm-1": 50, "symmetry": "B3u (∥ a)", "relative_intensity": 0, "raman_active": false, "kinetic_energy": "Cs 96%"}, {"frequency_cm-1": 51, "symmetry": "B2g", "relative_intensity": null, "raman_active": true, "kinetic_energy": "Cs 86%"}, {"frequency_cm-1": 55, "symmetry": "B2g", "relative_intensity": null, "raman_active": true, "kinetic_energy": "Cs 98%"}, {"frequency_cm-1": 56, "symmetry": "B2u (∥ b)", "relative_intensity": 1, "raman_active": false, "kinetic_energy": "Cs 84%"}, {"frequency_cm-1": 57, "symmetry": "B3g", "relative_intensity": null, "raman_active": true, "kinetic_energy": "Cs 82%"}, {"frequency_cm-1": 57, "symmetry": "B1u (∥ c)", "relative_intensity": 0, "raman_active": false, "kinetic_energy": "Cs 80%, Sn 17%"}, {"frequency_cm-1": 62, "symmetry": "B3u (∥ a)", "relative_intensity": 0, "raman_active": false, "kinetic_energy": "Cs 90%"}, {"frequency_cm-1": 62, "symmetry": "Ag", "relative_intensity": null, "raman_active": true, "kinetic_energy": "Cs 95%"}, {"frequency_cm-1": 64, "symmetry": "B2g", "relative_intensity": null, "raman_active": true, "kinetic_energy": "Cs 68%, Sn 26%"}, {"frequency_cm-1": 64, "symmetry": "B1g", "relative_intensity": null, "raman_active": true, "kinetic_energy": "Sn 74%, O 23%"}, {"frequency_cm-1": 65, "symmetry": "Au", "relative_intensity": null, "raman_active": false, "kinetic_energy": "Sn 69%, O 22%"}, {"frequency_cm-1": 65, "symmetry": "B3u (∥ a)", "relative_intensity": 0, "raman_active": false, "kinetic_energy": "Cs 89%"}, {"frequency_cm-1": 68, "symmetry": "B1u (∥ c)", "relative_intensity": 0, "raman_active": false, "kinetic_energy": "Cs 95%"}, {"frequency_cm-1": 70, "symmetry": "Au", "relative_intensity": null, "raman_active": false, "kinetic_energy": "Cs 70%, Sn 24%"}, {"frequency_cm-1": 71, "symmetry": "B1g", "relative_intensity": null, "raman_active": true, "kinetic_energy": "Cs 76%, Sn 20%"}, {"frequency_cm-1": 78, "symmetry": "B3u (∥ a)", "relative_intensity": 1, "raman_active": false, "kinetic_energy": "Sn 60%, Cs 31%"}, {"frequency_cm-1": 79, "symmetry": "B1u (∥ c)", "relative_intensity": 2, "raman_active": false, "kinetic_energy": "Cs 52%, Sn 43%"}, {"frequency_cm-1": 80, "symmetry": "Ag", "relative_intensity": null, "raman_active": true, "kinetic_energy": "Cs 58%, Sn 38%"}, {"frequency_cm-1": 82, "symmetry": "B2g", "relative_intensity": null, "raman_active": true, "kinetic_energy": "Cs 53%, Sn 43%"}, {"frequency_cm-1": 90, "symmetry": "B2u (∥ b)", "relative_intensity": 1, "raman_active": false, "kinetic_energy": "Sn 38%, Cs 31%, O 31%"}, {"frequency_cm-1": 92, "symmetry": "B3g", "relative_intensity": null, "raman_active": true, "kinetic_energy": "Sn 38%, Cs 32%, O 30%"}, {"frequency_cm-1": 95, "symmetry": "B2u (∥ b)", "relative_intensity": 1, "raman_active": false, "kinetic_energy": "Sn 55%, Cs 30%"}, {"frequency_cm-1": 97, "symmetry": "B1u (∥ c)", "relative_intensity": 0, "raman_active": false, "kinetic_energy": "Cs 53%, Sn 38%"}, {"frequency_cm-1": 97, "symmetry": "B3g", "relative_intensity": null, "raman_active": true, "kinetic_energy": "Sn 52%, Cs 34%"}, {"frequency_cm-1": 100, "symmetry": "B3u (∥ a)", "relative_intensity": 2, "raman_active": false, "kinetic_energy": "Sn 51%, Cs 37%"}, {"frequency_cm-1": 103, "symmetry": "Ag", "relative_intensity": null, "raman_active": true, "kinetic_energy": "Cs 46%, Sn 44%"}, {"frequency_cm-1": 104, "symmetry": "B2g", "relative_intensity": null, "raman_active": true, "kinetic_energy": "Sn 50%, Cs 39%"}, {"frequency_cm-1": 109, "symmetry": "B1g", "relative_intensity": null, "raman_active": true, "kinetic_energy": "Sn 57%, Cs 23%, O 20%"}, {"frequency_cm-1": 109, "symmetry": "Au", "relative_intensity": null, "raman_active": false, "kinetic_energy": "Sn 59%, Cs 22%, O 20%"}, {"frequency_cm-1": 112, "symmetry": "B1u (∥ c)", "relative_intensity": 2, "raman_active": false, "kinetic_energy": "Sn 74%, O 16%"}, {"frequency_cm-1": 113, "symmetry": "B2u (∥ b)", "relative_intensity": 0, "raman_active": false, "kinetic_energy": "O 81%"}, {"frequency_cm-1": 114, "symmetry": "Ag", "relative_intensity": null, "raman_active": true, "kinetic_energy": "Sn 67%, Cs 17%, O 15%"}, {"frequency_cm-1": 114, "symmetry": "B3g", "relative_intensity": null, "raman_active": true, "kinetic_energy": "O 82%"}, {"frequency_cm-1": 125, "symmetry": "B2g", "relative_intensity": null, "raman_active": true, "kinetic_energy": "Sn 88%"}, {"frequency_cm-1": 126, "symmetry": "B3u (∥ a)", "relative_intensity": 0, "raman_active": false, "kinetic_energy": "Sn 86%"}, {"frequency_cm-1": 153, "symmetry": "B2g", "relative_intensity": null, "raman_active": true, "kinetic_energy": "Sn 87%"}, {"frequency_cm-1": 153, "symmetry": "B3u (∥ a)", "relative_intensity": 0, "raman_active": false, "kinetic_energy": "Sn 86%"}, {"frequency_cm-1": 155, "symmetry": "Au", "relative_intensity": null, "raman_active": false, "kinetic_energy": "O 82%, Sn 17%"}, {"frequency_cm-1": 155, "symmetry": "B1g", "relative_intensity": null, "raman_active": true, "kinetic_energy": "O 82%, Sn 17%"}, {"frequency_cm-1": 169, "symmetry": "Ag", "relative_intensity": null, "raman_active": true, "kinetic_energy": "Sn 94%"}, {"frequency_cm-1": 170, "symmetry": "B1u (∥ c)", "relative_intensity": 0, "raman_active": false, "kinetic_energy": "Sn 94%"}, {"frequency_cm-1": 227, "symmetry": "B1g", "relative_intensity": null, "raman_active": true, "kinetic_energy": "O 97%"}, {"frequency_cm-1": 227, "symmetry": "Au", "relative_intensity": null, "raman_active": false, "kinetic_energy": "O 97%"}, {"frequency_cm-1": 237, "symmetry": "Ag", "relative_intensity": null, "raman_active": true, "kinetic_energy": "O 91%"}, {"frequency_cm-1": 238, "symmetry": "B1u (∥ c)", "relative_intensity": 9, "raman_active": false, "kinetic_energy": "O 91%"}, {"frequency_cm-1": 252, "symmetry": "B3g", "relative_intensity": null, "raman_active": true, "kinetic_energy": "O 92%"}, {"frequency_cm-1": 252, "symmetry": "B2u (∥ b)", "relative_intensity": 21, "raman_active": false, "kinetic_energy": "O 92%"}, {"frequency_cm-1": 266, "symmetry": "B3u (∥ a)", "relative_intensity": 1, "raman_active": false, "kinetic_energy": "O 94%"}, {"frequency_cm-1": 268, "symmetry": "B2g", "relative_intensity": null, "raman_active": true, "kinetic_energy": "O 95%"}, {"frequency_cm-1": 365, "symmetry": "B2u (∥ b)", "relative_intensity": 1, "raman_active": false, "kinetic_energy": "O 77%, Sn 23%", "motion": "stretches Sn–O"}, {"frequency_cm-1": 366, "symmetry": "B3g", "relative_intensity": null, "raman_active": true, "kinetic_energy": "O 77%, Sn 23%", "motion": "stretches Sn–O"}, {"frequency_cm-1": 371, "symmetry": "B3u (∥ a)", "relative_intensity": 0, "raman_active": false, "kinetic_energy": "O 81%, Sn 19%", "motion": "stretches Sn–O"}, {"frequency_cm-1": 372, "symmetry": "B2g", "relative_intensity": null, "raman_active": true, "kinetic_energy": "O 80%, Sn 20%", "motion": "stretches Sn–O"}, {"frequency_cm-1": 383, "symmetry": "B1g", "relative_intensity": null, "raman_active": true, "kinetic_energy": "O 79%, Sn 21%"}, {"frequency_cm-1": 383, "symmetry": "Au", "relative_intensity": null, "raman_active": false, "kinetic_energy": "O 79%, Sn 21%"}, {"frequency_cm-1": 399, "symmetry": "B1u (∥ c)", "relative_intensity": 0, "raman_active": false, "kinetic_energy": "O 85%", "motion": "stretches Sn–O"}, {"frequency_cm-1": 400, "symmetry": "Ag", "relative_intensity": null, "raman_active": true, "kinetic_energy": "O 85%, Sn 15%", "motion": "stretches Sn–O"}, {"frequency_cm-1": 418, "symmetry": "Ag", "relative_intensity": null, "raman_active": true, "kinetic_energy": "O 79%, Sn 20%", "motion": "stretches Sn–O"}, {"frequency_cm-1": 423, "symmetry": "B1u (∥ c)", "relative_intensity": 6, "raman_active": false, "kinetic_energy": "O 80%, Sn 20%", "motion": "stretches Sn–O"}, {"frequency_cm-1": 461, "symmetry": "B3u (∥ a)", "relative_intensity": 29, "raman_active": false, "kinetic_energy": "O 83%, Sn 17%", "motion": "stretches Sn–O"}, {"frequency_cm-1": 486, "symmetry": "B2g", "relative_intensity": null, "raman_active": true, "kinetic_energy": "O 86%", "motion": "stretches Sn–O"}, {"frequency_cm-1": 508, "symmetry": "Ag", "relative_intensity": null, "raman_active": true, "kinetic_energy": "O 92%", "motion": "stretches Sn–O"}, {"frequency_cm-1": 508, "symmetry": "B1u (∥ c)", "relative_intensity": 84, "raman_active": false, "kinetic_energy": "O 92%", "motion": "stretches Sn–O"}, {"frequency_cm-1": 519, "symmetry": "B2u (∥ b)", "relative_intensity": 100, "raman_active": false, "kinetic_energy": "O 93%", "motion": "stretches Sn–O"}, {"frequency_cm-1": 519, "symmetry": "B3g", "relative_intensity": null, "raman_active": true, "kinetic_energy": "O 93%", "motion": "stretches Sn–O"}, {"frequency_cm-1": 520, "symmetry": "Au", "relative_intensity": null, "raman_active": false, "kinetic_energy": "O 93%", "motion": "stretches Sn–O"}, {"frequency_cm-1": 520, "symmetry": "B1g", "relative_intensity": null, "raman_active": true, "kinetic_energy": "O 93%", "motion": "stretches Sn–O"}, {"frequency_cm-1": 583, "symmetry": "B3u (∥ a)", "relative_intensity": 17, "raman_active": false, "kinetic_energy": "O 93%", "motion": "stretches Sn–O"}, {"frequency_cm-1": 594, "symmetry": "B2g", "relative_intensity": null, "raman_active": true, "kinetic_energy": "O 92%", "motion": "stretches Sn–O"}, {"frequency_cm-1": 637, "symmetry": "B2g", "relative_intensity": null, "raman_active": true, "kinetic_energy": "O 95%", "motion": "stretches Sn–O"}, {"frequency_cm-1": 638, "symmetry": "B3u (∥ a)", "relative_intensity": 3, "raman_active": false, "kinetic_energy": "O 95%", "motion": "stretches Sn–O"}, {"frequency_cm-1": 642, "symmetry": "Ag", "relative_intensity": null, "raman_active": true, "kinetic_energy": "O 95%", "motion": "stretches Sn–O"}, {"frequency_cm-1": 648, "symmetry": "B1u (∥ c)", "relative_intensity": 0, "raman_active": false, "kinetic_energy": "O 95%", "motion": "stretches Sn–O"}]}, "ground_state": {"method": "r²SCAN+rVV10", "program": "dft", "energy_above_hull_meV_per_atom": 0, "magnetic_order": "none"}, "notes_on_the_results": {"notes": ["The second strongest line, at 508 cm⁻¹, is 84% as strong as the strongest, so a small error could make them change places.", "The Born charges, as means over directions and each element's atoms, are 1.31 for Cs, 1.95 for Sn and −2.18 for O. A line's dipole needn't follow from the mean Born charges, since their principal values run from 1.04 to 1.63 for Cs, from 1.33 to 2.42 for Sn and from −3.83 to −1.10 for O.", "The lowest vibration at Γ, at 13 cm⁻¹, is too near zero to tell whether the crystal would distort."]}, "run_times": {"this_property": ["r²SCAN+rVV10 finite-difference Γ-point phonons with their ground state (28 atoms, 24 k-points): 4.0 min on 16 vCPUs (AMD EPYC).", "r²SCAN DFPT permittivity and Born charges with their ground state (28 atoms, 24 k-points, further k-points of its own for the field's response): 57 s on 16 vCPUs (AMD EPYC).", "Together these used 79 vCPU-minutes."]}}